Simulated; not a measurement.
{"formula": "Ba2Cu2NpS5", "space_group": "C2/m", "property": "relaxed structure and formation energy", "method": {"name": "r²SCAN", "program": "dft", "known_error": "On compounds of Pa to Cm in our tests, with or without rVV10, it missed over 50 measured formation enthalpies by 0.07 to 0.08 eV per atom and 147 volumes by 2.2% on average."}, "notes": ["A learned potential took the relaxation's first steps, and DFT finished it. No distortion of lower symmetry was looked for, except any that an order of spins or orbitals brings, so the crystal may be unstable against one.", "The values with spin–orbit coupling rest on a further run, with no atom moved and the spins started along c. All the others leave it out. With Pa to Cm we haven't tested the coupling's effect on the formation energy against measurement, and it can differ much between functionals and between programs.", "The hull is built from a list of measured and predicted phases of these elements, in the same method. Most of those were relaxed by a learned potential and then loosely by DFT, which in a few left the potential's cell as it was.", "In our tests the cohesive energies of 22 transition metals missed by 0.4 eV per atom on average, and a compound carries its elements' errors in proportion.", "In our tests the cohesive energies of Th to Cm missed by up to 1 eV per atom.", "A label such as S1 counts that element's sites, in the structure's order.", "The formation energy is relative to bcc Ba, fcc Cu, α-Np and orthorhombic S₈.", "Our list of phases has no other structure of this formula, so none was compared.", "A partly filled 5f shell has several states in r²SCAN, and a calculation can end in one that is up to 0.1 eV per atom above the lowest, with another gap and another ranking of the magnetic orders.", "The moments on neptunium are the spins alone, without the orbital moment, which opposes the spin and is usually as large or larger. The real moments on neptunium, and their order, may be quite different, or they may vanish.", "Neptunium has no stable isotope, so this crystal is radioactive.", "r²SCAN can choose the wrong magnetic order, or give one to a crystal that really has none."], "caution": "Some of these results are doubtful; see the notes after them.", "values": {"formation_energy_eV_per_atom": -1.733, "energy_above_hull_meV_per_atom": 0, "cohesive_energy_eV_per_atom": 4.83, "band_gap_eV": 0.72, "gap_is_direct": false, "least_direct_gap_eV": 0.94, "density_g_per_cm3": 5.68, "volume_Å3_per_atom": 23.36, "magnetic_order": "antiferromagnetic", "kind_of_order_is_decided_in_this_method": false, "net_moment_μB_per_formula_unit": 0.0, "formation_energy_with_spin_orbit_eV_per_atom": -1.727, "band_gap_with_spin_orbit_eV": 0.65, "dimensions_of_bonding": 3, "is_polar": false, "nearest_neighbours_Å": {"Cu–S": 2.3, "Np–S": 2.67, "Ba–S": 3.08}, "neighbours": {"Ba": "8 S at 3.08 to 3.48 Å", "Cu": "4 S (1 at 2.30, 1 at 2.34 and 2 at 2.36 Å) and 2 Np at 3.26 Å [CuS₄ tetrahedron, angles 104 to 119°]", "Np": "6 S (2 at 2.67 and 4 at 2.76 Å) and 4 Cu at 3.26 Å [NpS₆ octahedron, angles 85 to 95°]", "S1": "2 Cu at 2.30 Å (180° apart) and 4 Ba at 3.08 Å", "S2": "2 Cu at 2.36 Å (119° apart), 1 Np at 2.67 Å and 3 Ba (2 at 3.21 and 1 at 3.48 Å)", "S3": "1 Cu at 2.34 Å, 2 Np at 2.76 Å and 3 Ba (1 at 3.38 and 2 at 3.41 Å)"}, "shortest_distances_of_other_pairs_Å": {"Ba–Cu": 3.67}, "lowest_mixture_of_other_formulas": [{"formula": "BaCu3S3", "space_group": "Pm-3n", "share_of_atoms": 0.35, "formation_energy_eV_per_atom": -0.911, "structure_is_from": "Alexandria"}, {"formula": "BaCuNpS3", "space_group": "Cmcm", "share_of_atoms": 0.3, "formation_energy_eV_per_atom": -1.852, "structure_is_from": "our own calculations"}, {"formula": "Ba4NpS6", "space_group": "R-3c", "share_of_atoms": 0.183, "formation_energy_eV_per_atom": -2.32, "structure_is_by_analogy": true}, {"formula": "BaNpS3", "space_group": "Pnma", "share_of_atoms": 0.167, "formation_energy_eV_per_atom": -2.18, "structure_is_by_analogy": true}], "energy_above_that_mixture_meV_per_atom": -70}, "structure": {"cell": {"a": 13.639, "b": 4.076, "c": 9.35, "beta": 115.97}, "sites": [["Ba", "4i", 0.1769, 0, 0.6986], ["Cu", "4i", 0.4472, 0, 0.7025], ["Np", "2a", 0, 0, 0], ["S", "2d", 0, 0.5, 0.5], ["S", "4i", 0.1432, 0, 0.3071], ["S", "4i", 0.3891, 0, 0.0649]], "relaxed_in": "r²SCAN", "before_relaxation": {"source": "a calculated one, made by putting other elements into a structure from the Materials Project or the Crystallography Open Database and relaxing it with the learned potential PET-OMat", "space_group": "C2/m", "cell": {"a": 13.667, "b": 4.091, "c": 9.374, "beta": 115.91}, "sites": [["Ba", "4i", 0.1774, 0, 0.7003], ["Cu", "4i", 0.4471, 0, 0.703], ["Np", "2a", 0, 0, 0], ["S", "2d", 0, 0.5, 0.5], ["S", "4i", 0.1432, 0, 0.3052], ["S", "4i", 0.3902, 0, 0.0625]]}}, "notes_on_the_results": {"notes": ["A run with spin–orbit coupling can settle in several states, so it was started both afresh and from the saved density of a run without the coupling. The start from the density gives the values with the coupling, since it ended 163 meV per Np atom below the fresh start, which had a gap of 0.41 eV. These starts can't rule out a still lower state. Each run that read the density was on the DFT code, and its time includes a repeat of the run that saved it.", "Through its 8 S, Ba shares faces with 2 Ba, edges with 5 Ba, 5 Cu and 3 Np, and corners with 2 Ba, 3 Cu and 3 Np. Through its 4 S, Cu shares edges with 5 Ba and 2 Np, and corners with 3 Ba and 3 Cu (Cu–S–Cu 119 to 180°). Through its 6 S, Np shares edges with 6 Ba, 4 Cu and 2 Np, and corners with 6 Ba.", "The relaxed crystal is itself among the listed phases, one built by analogy with a form of Ba₂Cu₂US₅.", "The magnetic order is undecided, since the lowest states are too close to rank with confidence.", "The gap depends on the order: in r²SCAN and on the same k-points, another state, with a net moment of 3.0 μB per formula unit, has a gap that is 0.07 eV narrower.", "Its gap is called direct or indirect in the zone of the magnetic cell, which is twice as large as the crystal's primitive cell and folds its bands. r²SCAN puts the filled 5f levels of neptunium too high and the empty ones too low, so the real gap may be much wider than r²SCAN's."]}, "run_times": {"relaxation_and_ground_state": ["The learned potential PET-OMat, first guess at the structure, which DFT may not use (10 atoms): 10 s on 4 vCPUs (AMD EPYC).", "r²SCAN single point, 9 runs: from 46 s (10 atoms, 108 k-points, light settings) to 9.8 min (10 atoms, 189 k-points, spin-polarised) on 4 vCPUs, summing to 36 min.", "r²SCAN single point (10 atoms, 48 k-points, spin-polarised): 15 s on one H100 GPU.", "r²SCAN single point, 6 runs (20 atoms, 60 k-points, spin-polarised, light settings): 31 s to 2.3 min each on 16 vCPUs (AMD EPYC), summing to 8.7 min.", "r²SCAN relaxation (10 atoms, 108 k-points, spin-polarised, 6 steps): 3.7 min on 4 vCPUs (AMD EPYC 9R45).", "r²SCAN single point with band energies (20 atoms, 96 k-points, bands at 114 k-points, spin-polarised): 26 s on one H100 GPU.", "r²SCAN single point with band energies, 2 runs (20 atoms, spin-polarised): 81 s (96 k-points, bands at 28 k-points) and 1.9 min (36 k-points, bands at 10 k-points) on 16 vCPUs (AMD EPYC).", "r²SCAN+SOC single point with band energies, 3 runs (20 atoms, 36 k-points): from 10 min (bands at 10 k-points) to 39 min (with a search for the band edges over many further k-points) on 16 vCPUs, summing to 64 min.", "Together these used 23 vCPU-hours and 41 s of an H100."]}}